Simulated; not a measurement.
{"formula": "Nb2V3Ge", "space_group": "R-3m", "property": "orbital make-up of the electronic states", "method": {"name": "r²SCAN, with Löwdin's projections of the states", "program": "our DFT code", "known_error": "In our tests on 61 crystals, our DFT code and VASP agreed within 0.05 eV on a centre and 1 point on a share nine times in ten, but another choice of orbitals often changes a share by 10 to 60% of itself, and typically moves a centre by 0.1 eV, or by 0.3 for an early metal's d and 0.7 for a metal's p."}, "notes": ["Our DFT code projects the states on free atoms' orbitals, made orthogonal by Löwdin's method, and our own script averages over energy, so counts and shares are approximate.", "A shell's centre is the mean energy of the middle 80% of its filled states, over all its element's atoms, and its marks are the means around their 10% and 90% points. Its count includes its share of the bonds, so a formally empty shell has one too.", "Energies are from the Fermi level, and states are counted down to −17 eV. A shell may have gaps between its marks, so its centre is a mean and needn't be a level. Weight in a distant band can pull a mark far out, and the centre too.", "Densities of states are of both spins, and are converged to about 5%, except beside narrow peaks and in dips. Those at the Fermi level are averaged over about 0.1 eV, so beside a steep edge they take in its tail.", "The rest of the states lies in shells that aren't named, such as most elements' outer s, or in no orbital, as between the atoms. Most metals' empty p shells aren't projected on, so their neighbours' counts and shares take in part of that weight."], "caution": "The crystal's structure or ground state is in some doubt; see the notes after the results.", "values": {"filled_shells": {"Nb 4d": {"electrons_per_atom": 4.3, "centre_eV": -1.76, "lower_mark_eV": -4.1, "upper_mark_eV": -0.4}, "V 3d": {"electrons_per_atom": 4.0, "centre_eV": -1.49, "lower_mark_eV": -3.4, "upper_mark_eV": -0.3}, "Ge 4s": {"electrons_per_atom": 1.3, "centre_eV": -9.71, "lower_mark_eV": -10.2, "upper_mark_eV": -6.4}, "Ge 4p": {"electrons_per_atom": 3.1, "centre_eV": -3.74, "lower_mark_eV": -5.2, "upper_mark_eV": -1.7}}, "states_at_the_fermi_level_per_eV_per_atom": 0.92, "mean_states_per_eV_per_atom_in_ranges_from_the_fermi_level": {"−1.5 to 0 eV": 1.29, "−0.3 to 0 eV": 0.95, "0 to 0.3 eV": 1.03, "0 to 1.5 eV": 0.65}, "shares_at_the_fermi_level_percent": {"V 3d": 57, "Nb 4d": 25, "Ge 4p": 2, "Ge 4s": 1, "the rest": 15}, "states_at_the_fermi_level_per_eV_per_atom_of_its_element": {"Nb 4d": 0.68, "V 3d": 1.05, "Ge 4s": 0.06, "Ge 4p": 0.12}}, "structure": {"cell": {"a": 4.928, "c": 12.834}, "sites": [["Nb", "6c", 0, 0, 0.3744], ["V", "9d", 0.5, 0, 0.5], ["Ge", "3a", 0, 0, 0]], "relaxed_in": "r²SCAN", "starting_structure": "a calculated one from the Alexandria database"}, "ground_state": {"method": "r²SCAN", "program": "our DFT code", "energy_above_hull_meV_per_atom": 30, "magnetic_order": "none"}, "notes_on_the_results": {"notes": ["Within 1.5 eV of the Fermi level the density of states, per eV and atom and averaged over about 0.1 eV, is highest (1.64) at −1.20 eV. It stays above half of that from −2.18 to +0.38 eV, which reaches beyond those 1.5 eV. Within 1.5 eV of the Fermi level it is lowest (0.16) at +0.65 eV.", "The remaining notes are on the crystal's structure and ground state.", "Another structure of this formula, one built by analogy with a form of Ta₂V₃Ge, in space group P6_3/mmc, lies 9 meV per atom below the crystal."]}, "run_times": {"this_property": ["Our DFT code, r²SCAN single point with density of states (6 atoms, 9×9×9 k-mesh, 16×16×16 k-mesh for the density of states): 10 s on 16 vCPUs (AMD EPYC)."]}}